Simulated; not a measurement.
{"formula": "C14H14FeO7", "space_group": "P2_1", "property": "Mössbauer parameters", "of": {"nucleus": "57Fe"}, "method": {"name": "r²SCAN+rVV10", "program": "dft", "known_error": "In our tests its isomer shifts missed 37 measured ones by 0.07 mm/s on average, and its splittings were typically a quarter off, but far more in FeSi, FeP and FeSe and where d orbitals are nearly degenerate."}, "notes": ["The parameters are for atoms at rest. Velocities are for the γ ray of 14.41 keV. The splitting has the sign of eQVzz, for the excited level's tabulated quadrupole moment Q of +160 mb (Stone, IAEA, INDC(NDS)-0833, 2021).", "The isomer shift is against α-iron, at room temperature, from the density at the nucleus by a straight line that is fitted to the measured shifts of 37 sites.", "The remaining notes are on the crystal's structure and ground state.", "In a crystal of molecules, the gap in r²SCAN+rVV10 was typically 35 to 45% narrower than by G₀W₀ in our tests."], "values": {"sites": {"Fe": {"isomer_shift_mm_per_s": -0.18, "quadrupole_splitting_mm_per_s": -1.31, "Vzz_1e21_V_per_m2": -7.44, "asymmetry": 0.61, "Vzz_axis": "at 26° to its shortest bond (to C)"}}}, "structure": {"cell": {"a": 9.948, "b": 7.056, "c": 10.472, "beta": 110.22}, "sites": [["Fe", "2a", 0.1367, 0.0055, 0.3119], ["H", "2a", 0.2198, 0.1157, 0.0943], ["H", "2a", 0.1861, 0.7735, 0.0506], ["H", "2a", 0.2063, 0.5205, 0.6916], ["H", "2a", 0.2127, 0.5673, 0.2323], ["H", "2a", 0.2886, 0.7146, 0.801], ["H", "2a", 0.288, 0.4644, 0.0372], ["H", "2a", 0.3221, 0.0005, 0.7496], ["H", "2a", 0.3299, 0.2421, 0.7101], ["H", "2a", 0.3408, 0.1722, 0.8773], ["H", "2a", 0.3678, 0.2354, 0.328], ["H", "2a", 0.3959, 0.543, 0.7541], ["H", "2a", 0.4019, 1.0098, 0.5239], ["H", "2a", 0.4442, 0.3278, 0.1157], ["H", "2a", 0.4361, 0.4795, 0.9795], ["C", "2a", 0.0016, 0.8576, 0.2063], ["C", "2a", 0.0544, 0.2231, 0.2483], ["C", "2a", 0.088, 0.0332, 0.4592], ["C", "2a", 0.2527, 0.0163, 0.1785], ["C", "2a", 0.2753, 0.8167, 0.1414], ["C", "2a", 0.2815, 0.65, 0.4931], ["C", "2a", 0.2862, 0.781, 0.3842], ["C", "2a", 0.2934, 0.6794, 0.2604], ["C", "2a", 0.295, 0.6209, 0.7207], ["C", "2a", 0.3343, 0.0884, 0.3098], ["C", "2a", 0.3511, 0.9643, 0.4195], ["C", "2a", 0.3705, 0.1358, 0.7896], ["C", "2a", 0.4047, 0.4645, 0.0688], ["C", "2a", 0.4691, 0.623, 0.1694], ["O", "2a", -0.0024, 0.3603, 0.2], ["O", "2a", 0.0502, 0.0597, 0.5494], ["O", "2a", 0.0854, 0.2637, 0.867], ["O", "2a", 0.2752, 0.4787, 0.4822], ["O", "2a", 0.2877, 0.7412, 0.608], ["O", "2a", 0.4072, 0.8015, 0.1152], ["O", "2a", 0.4327, 0.5987, 0.2886]], "relaxed_in": "r²SCAN+rVV10", "starting_structure": "a measured one from the Crystallography Open Database"}, "ground_state": {"method": "r²SCAN+rVV10", "program": "dft", "energy_above_hull_meV_per_atom": 257, "magnetic_order": "none"}, "notes_on_the_results": {"notes": ["By Löwdin's projections, Fe's d orbitals hold 6.85 electrons, and dxy + dx²−y² − (dxz + dyz)/2 − dz² is −0.18, with z along the axis of Vzz. These counts move charge from anions to cations, so they compare only between sites with like neighbours, and to about 0.03 electron. A positive imbalance makes Vzz more positive, but uneven p orbitals, which aren't counted, often outweigh it.", "The remaining notes are on the crystal's structure and ground state.", "Its volume ends 6% smaller than in the measured structure from which it began. The calculation leaves out thermal and zero-point expansion."]}, "run_times": {"this_property": ["r²SCAN+rVV10 single point with electric field gradients (72 atoms, 60 k-points): 53 s on 16 vCPUs (Intel Xeon).", "r²SCAN+rVV10 single point (72 atoms, 60 k-points): 39 s on 16 vCPUs (AMD EPYC).", "Together these used 25 vCPU-minutes."]}}